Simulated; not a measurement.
{"formula": "Cs2AgNbSe4", "space_group": "Fddd", "property": "core-level shift in X-ray photoemission", "of": {"line": "Nb 3d", "reference": "niobium, in space group 229"}, "method": {"name": "r²SCAN without spin–orbit coupling, with a core electron taken out of one atom in a supercell of 48 atoms, and the valence electrons relaxed (ΔSCF). Our own script subtracts the reference crystal's result", "program": "VASP 6.6.1, with our DFT code and pydefect 0.10.1 for a charged supercell's images", "known_error": "In our tests on 31 lines of mostly covalent crystals with a gap and no oxygen or halogen, it missed the measured shifts by 0.3 eV on average, usually too high, and by about 0.9 in diamond, AlN and ZnS, while in ionic oxides most shifts were about 1 eV too high."}, "notes": ["The hole leaves the supercell charged. The screening part includes a correction of +0.39 eV for its periodic images, with the electrons' permittivity of 3.9 to 5.1 that our DFT code gives in r²SCAN.", "Counted from the valence band's top, as the known error's measurements of such crystals are too, a shift tells as much of that top as of the atom's charge. Counted from the Fermi level, as most spectra are, the line would lie higher by up to that top's real distance from the conduction band. The top is r²SCAN's, whose error differs between kinds of state, so a small shift between two crystals with unlike tops may be the functional's.", "A positive shift is a higher binding energy than the reference's. The initial-state part is from the level's depth in the ground state, and the screening part is positive where the hole is screened less well than in the reference. Satellites, vibrations and surfaces are left out.", "The level's depth is from the crystal's own cell, and the screening part from two runs of the supercell with the same settings, with the hole and without. There the hole's atom is a species of its own, and the others may have softer PAW files.", "The reference was calculated at its measured structure.", "The remaining notes are on the crystal's structure and ground state.", "r²SCAN+rVV10 puts Cu's and Ag's filled d levels too high, so such a compound's gap is typically 0.6 to 1.1 eV too narrow, and can close."], "structure": {"origin_choice": 2, "cell": {"a": 6.097, "b": 14.423, "c": 25.071}, "sites": [["Cs", "16g", 0.125, 0.125, 0.4442], ["Ag", "8a", 0.125, 0.125, 0.125], ["Nb", "8b", 0.125, 0.125, 0.625], ["Se", "32h", 0.0965, 0.2761, 0.9316]], "relaxed_in": "r²SCAN+rVV10", "starting_structure": "a measured one from the Crystallography Open Database"}, "values": {"binding_energy_from_the_valence_band_top_eV": 204.17, "binding_energy_shift_eV": 1.87, "initial_state_part_eV": 0.9, "screening_part_eV": 0.97, "counted_from": "the valence band's top", "reference_counted_from": "the Fermi level"}, "ground_state": {"method": "r²SCAN+rVV10", "program": "our DFT code", "energy_above_hull_meV_per_atom": 0, "magnetic_order": "none"}, "run_times": {"this_property": ["Our DFT code, r²SCAN DFPT permittivity and Born charges with their ground state (16 atoms, 40 k-points, further k-points of its own for the field's response): 28 s on 16 vCPUs (AMD EPYC).", "pydefect, image-charge correction: 2 s on 4 vCPUs (AMD EPYC).", "Its runs, timed or not, include those on its reference."]}}